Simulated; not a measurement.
{"subject": "Segregation of Ru in place of Ni to the Σ5 (310)[001] symmetric tilt boundary of NiSi2 (fluorite)", "series": ["Guests in place of Ni at the Σ5 (310)[001] symmetric tilt boundary of NiSi2 (fluorite), in which the guest changes", "Ru in place of Ni at the grain boundaries of NiSi2 (fluorite), in which the boundary changes"], "method": "Plane-wave PAW r²SCAN, at a cutoff of 480 eV, with no spin–orbit coupling, zero-point energy or entropy. The periodic cell has 168 sites and one guest for every 0.92 nm² of the boundary, 10.1 Å from its images. Its size is fixed, and its second boundary, whose atoms are held, is 12.3 Å away. The learned potential PET-MAD proposed forms at the boundary from 47 starts. r²SCAN relaxed 6 of those forms, mostly the likeliest to be lowest. The perfect crystal, in a cell of 96 sites, was searched likewise. Throughout, the perfect crystal included, the guest replaces one Ni atom. It may prefer another sort of site, which isn't compared here. A guest beside a vacancy wasn't tried, and a large one may lie lower there. Relaxations ran to 0.015 eV/Å, looser than the program's default, on 4 k-points with a Gaussian smearing of 0.25 eV. Each energy is a single point on 28 k-points, at a smearing of 0.15 eV, with a search for lower electronic states, extrapolated to no smearing. In those the program solves a few k-points and interpolates to the rest, which isn't its default, and the search's trials take a coarser mesh. The other cells' meshes are about as dense. The other methods are such single points on r²SCAN's lowest structures, scaled to their own volume of NiSi2: PBEsol (360 eV, lengths × 1.0007) and RPBE (360 eV, lengths × 1.0174). Neighbours are an element's atoms up to 1.25 times as far as its nearest. A segregation energy is a form's energy less that of the guest's lowest form in the perfect crystal, so a negative one means that the boundary binds it. Whether the guest would dissolve or precipitate isn't tested.", "known_errors": "In our tests on 6 cases in conducting compounds, twice the area moved the lowest segregation energy by 0.03 eV on average (3% of the mean size, and at most 0.05 eV), and the change in the work of separation by 0.02 eV on average (2% of the mean size, and at most 0.03 eV). Harder searches on other potentials found a form over 0.05 eV lower, in the bulk or at the boundary, in 1 of 20 random cases, and on the faces in 1 of 20. The wider cells were of NiAl, RuAl and TiN, the searches were in those, ZrN and TaN, and neither had a silicide or an antisite. ", "lab_check": "Too few measurements could be compared to pass or fail our segregation energies in conducting compounds. Against the only one, a loosely measured free energy in NiAl, r²SCAN bound the guest too strongly, by 438% of the measured size.", "clean_boundary": {"method": "r²SCAN", "crystal": "fluorite", "sigma": 5, "disorientation_deg": 36.87, "energy_J_m2": 0.841, "excess_volume_A": 0.36, "roomiest_hole_radius_A": 2.58, "roomiest_hole_radius_in_the_bulk_A": 2.33, "repeat_in_coincidence_cells": 1, "found_by": "A search of 4,698 trials on interatomic potentials, ranked by the learned PET-MAD, varied the grains' slide, the boundary's number of atoms and its repeat, at the crystal's composition. r²SCAN relaxed the lowest candidates, and this is the lowest of those that ended soundly, or the simplest that ties with it."}, "in_the_perfect_crystal": [{"form": "in place of Ni", "r²SCAN": {"site_without_the_guest": {"neighbours": "8 Si at a mean 2.33 Å", "Voronoi_volume_A3": 11.0}, "guest_to_neighbours_A": {"Si": [2.4, 2.4, 2.4, 2.4, 2.4, 2.4, 2.4, 2.4]}, "guest_Voronoi_volume_A3": 12.0, "largest_move_of_the_host_A": 0.07, "guest_Bader_charge_e": -1.39}}], "at_the_boundary": [{"form": "in place of Ni, 0.9 Å from the plane", "such_places_per_nm2": 2.18, "r²SCAN": {"site_without_the_guest": {"neighbours": "7 Si at a mean 2.35 Å and 1 Ni at a mean 2.51 Å", "Voronoi_volume_A3": 11.9}, "guest_to_neighbours_A": {"Si": [2.33, 2.39, 2.41, 2.42, 2.43, 2.45, 2.48], "Ni": [2.95]}, "guest_Voronoi_volume_A3": 13.6, "largest_move_of_the_host_A": 1.08, "guest_Bader_charge_e": -1.07, "segregation_energy_eV": 0.04}}, {"form": "in place of Ni, 1.9 Å from the plane", "such_places_per_nm2": 2.18, "r²SCAN": {"site_without_the_guest": {"neighbours": "7 Si at a mean 2.31 Å", "Voronoi_volume_A3": 11.7}, "guest_to_neighbours_A": {"Si": [2.29, 2.34, 2.35, 2.36, 2.41, 2.42, 2.44]}, "guest_Voronoi_volume_A3": 12.6, "largest_move_of_the_host_A": 0.09, "guest_Bader_charge_e": -1.33, "segregation_energy_eV": 0.06}}, {"form": "in place of Ni, 1.0 Å from the plane (the roomiest site)", "such_places_per_nm2": 2.18, "r²SCAN": {"site_without_the_guest": {"neighbours": "7 Si at a mean 2.38 Å and 1 Ni at a mean 2.72 Å", "Voronoi_volume_A3": 13.3}, "guest_to_neighbours_A": {"Si": [2.33, 2.36, 2.4, 2.41, 2.44, 2.45, 2.58], "Ni": [2.83]}, "guest_Voronoi_volume_A3": 14.2, "largest_move_of_the_host_A": 0.09, "guest_Bader_charge_e": -1.04, "segregation_energy_eV": 0.22}}, {"form": "in place of Ni, 3.5 Å from the plane", "such_places_per_nm2": 2.18, "r²SCAN": {"site_without_the_guest": {"neighbours": "8 Si at a mean 2.34 Å", "Voronoi_volume_A3": 11.1}, "guest_to_neighbours_A": {"Si": [2.36, 2.38, 2.39, 2.39, 2.4, 2.41, 2.42, 2.48]}, "guest_Voronoi_volume_A3": 12.0, "largest_move_of_the_host_A": 0.08, "guest_Bader_charge_e": -1.41, "segregation_energy_eV": 0.31}}, {"form": "in place of Ni, 2.7 Å from the plane", "such_places_per_nm2": 2.18, "r²SCAN": {"site_without_the_guest": {"neighbours": "8 Si at a mean 2.33 Å", "Voronoi_volume_A3": 11.0}, "guest_to_neighbours_A": {"Si": [2.36, 2.37, 2.37, 2.37, 2.4, 2.41, 2.42, 2.51]}, "guest_Voronoi_volume_A3": 12.0, "largest_move_of_the_host_A": 0.1, "guest_Bader_charge_e": -1.46, "segregation_energy_eV": 0.55}}, {"form": "in place of Ni, 2.0 Å from the plane (the tightest site)", "such_places_per_nm2": 2.18, "r²SCAN": {"site_without_the_guest": {"neighbours": "7 Si at a mean 2.30 Å and 1 Ni at a mean 2.43 Å", "Voronoi_volume_A3": 10.7}, "guest_to_neighbours_A": {"Si": [2.3, 2.35, 2.35, 2.36, 2.39, 2.4, 2.44], "Ni": [2.59]}, "guest_Voronoi_volume_A3": 12.0, "largest_move_of_the_host_A": 0.35, "guest_Bader_charge_e": -1.38, "segregation_energy_eV": 0.77}}], "lowest_form": {"segregation_energy_eV": {"r²SCAN": 0.04, "PBEsol": 0.05, "RPBE": 0.05}, "agreement": "In r²SCAN, PBEsol and RPBE the value is within 0.05 eV of zero."}, "cohesion": {"method": "The cell is parted at the weakest cut that was found for the clean boundary (others may be as weak) by 13 Å of vacuum, with a dipole correction, and relaxed. The change in the work of separation is the guest's energy on the faces less that in its lowest form at the boundary (Rice and Wang's measure), so a positive one strengthens it and a negative one embrittles it. This is ideal brittle parting, with no plasticity, and it matters only as far as the guest gathers there. r²SCAN relaxed 6 of the potential's forms on the faces.", "lab_check": "Too few measurements could be compared to pass or fail our changes to cohesion in conducting compounds. r²SCAN had the right sign for 0 of 2 guests that mechanical tests find to strengthen NiAl's boundaries, or for 2 of 2 with the guest left where the cut finds it. No other compound was checked.", "doubts": ["Some of these results are doubtful; see the notes after them."], "with_the_guest_in_its_lowest_form_on_or_just_under_either_face": {"form": "in place of Ni, 1.3 Å beneath the outermost plane of a face that ends in Ni, though open to the vacuum", "r²SCAN": {"site_without_the_guest": {"neighbours": "6 Si at a mean 2.30 Å"}, "guest_to_neighbours_A": {"Si": [2.37, 2.37, 2.4, 2.4, 2.43, 2.43], "Ni": [2.94]}, "largest_move_of_the_host_A": 0.37, "guest_Bader_charge_e": -1.08, "change_in_work_function_eV": 0.05, "segregation_energy_eV": 0.33}, "change_in_work_of_separation_eV_per_guest": {"r²SCAN": 0.29, "PBEsol": 0.23, "RPBE": 0.23}, "at_this_coverage": {"r²SCAN": {"J_m2": 0.05, "percent_of_the_clean_work": 2.1}}, "agreement": "The methods agree on the sign. In r²SCAN, PBEsol and RPBE it raises the work of separation of the boundary. They span 0.06 eV, or 21% of the largest."}, "with_the_guest_left_where_that_cut_finds_it": {"form": "in place of Ni, 0.2 Å beyond the outermost plane of a face that ends in Ni", "r²SCAN": {"site_without_the_guest": {"neighbours": "4 Si at a mean 2.23 Å"}, "guest_to_neighbours_A": {"Si": [2.3, 2.3, 2.32, 2.32]}, "largest_move_of_the_host_A": 0.23, "guest_Bader_charge_e": -1.39, "change_in_work_function_eV": -0.18, "segregation_energy_eV": 1.06}, "change_in_work_of_separation_eV_per_guest": {"r²SCAN": 1.02, "PBEsol": 1.0, "RPBE": 0.88}, "at_this_coverage": {"r²SCAN": {"J_m2": 0.18, "percent_of_the_clean_work": 7.5}}, "agreement": "The methods agree on the sign. In r²SCAN, PBEsol and RPBE it raises the work of this parting, which isn't the easiest. They span 0.14 eV, or 14% of the largest."}, "notes_on_the_results": {"doubts": ["So its faces are metastable, and the value of a guest that disturbs them is unsure by up to about 0.9 eV."]}}, "structure": {"about": "The lowest form at the boundary, relaxed in r²SCAN, in Å, from the guest outwards. The boundary is normal to z.", "cell": [[5.386, 8.516, 0.0], [-5.386, 8.516, 0.0], [0.0, 0.0, 24.56]], "atoms": "Ru 0.00 0.00 0.00; Si -1.29 -1.67 -0.99; Si 1.41 -1.66 -1.00; Si -1.25 0.92 -1.85; Si 1.46 0.93 -1.69; Si 1.20 -0.30 2.09; Si -1.30 -0.23 2.06; Si -1.51 1.85 0.66; Ni 2.32 1.41 1.17; Ni -2.64 -0.80 -2.69; Ni 0.09 -3.37 -1.88; Si 2.70 -2.67 0.80; Si 1.23 2.22 2.95; Ni -2.56 2.71 -1.14; Si -2.80 -2.61 0.79; Si -1.39 2.17 3.00; Ni -0.08 0.52 3.92; Ni 2.80 -0.82 -2.69; Ni 0.14 1.79 -3.54; Ni 2.87 2.66 -1.04; Ni -0.11 3.69 1.88; Si 1.33 4.03 0.04; Si -1.19 -4.11 -0.11; Ni 2.64 -1.93 2.87; Ni -2.80 -1.80 2.82; Si -3.95 0.93 -1.67; Si 3.96 -0.24 1.92; Si -1.15 4.28 -0.11; Ni -3.99 1.85 0.65; Si -4.02 -1.63 -1.01; Si -1.24 0.09 -4.31; Si -1.27 -2.49 -3.52; Si 1.44 0.08 -4.31; Si 4.11 -1.70 -0.98; Si 1.44 -2.50 -3.52; Si 1.31 -4.38 -0.06; Si 4.12 0.88 -1.84; Si -1.23 3.48 -2.74; Si 1.48 3.46 -2.66; Si -4.23 -0.13 1.94; Si 1.29 -1.18 4.56; Si -1.47 -1.17 4.58; Ni -0.09 -4.78 1.86; Si -1.42 -3.65 3.49; Si 1.23 -3.70 3.53; Si 3.82 2.23 2.86; Ni 0.09 -1.62 -5.17; Ni 0.11 5.14 -1.87; Si 1.29 1.47 5.46; Si -1.46 1.41 5.50; Si -3.95 0.07 -4.33; Si -1.25 -5.04 -2.73; Si 1.44 -5.03 -2.74; Si -1.22 2.66 -5.24; Si 4.15 0.06 -4.34; Si 1.43 2.66 -5.24; Ni -0.08 -2.86 5.36; Si 1.20 4.87 3.51; Ni 2.59 3.19 4.55; Si 3.94 -1.16 4.56; Ni -2.78 3.09 4.53; Si -1.39 4.83 3.55; Si -4.17 -1.13 4.53; Ni -2.58 0.95 -5.99; Ni -2.60 -4.17 -4.42; Si -0.97 -6.53 0.48; Ni 2.80 0.95 -5.99; Ni -2.60 4.35 -4.44; Ni 2.59 -0.27 6.28; Si 3.91 1.45 5.44; Ni -2.83 -0.29 6.28; Si -4.15 1.42 5.41; Si 1.46 -0.75 -6.81; Si -1.28 -0.77 -6.84; Si 1.25 -6.30 2.88; Si -1.25 -3.31 -6.10; Si -1.25 6.00 -3.53; Si 1.43 -3.31 -6.11; Si 1.44 6.01 -3.52; Si 1.23 -1.97 7.07; Si -1.44 -1.97 7.06; Si -1.43 3.98 6.18; Si 1.25 4.00 6.21; Ni -0.07 2.31 7.13; Ni 0.11 -6.76 -3.51; Si 1.26 -4.54 6.17; Ni 0.09 3.55 -6.95; Si -1.43 -4.53 6.20; Ni -0.09 5.66 5.39; Si -3.92 -0.75 -6.81; Si -1.23 -5.87 -5.22; Si 1.42 -5.87 -5.22; Si 4.10 -0.77 -6.85; Si 1.45 1.83 -7.71; Si -1.28 1.84 -7.74; Si 1.26 0.60 7.97; Si -1.45 0.59 7.95; Si -1.25 5.20 -6.12; Si 1.44 5.20 -6.11; Si 3.96 -1.96 7.07; Ni 0.09 0.13 -8.41; Ni -0.04 8.44 -0.06; Ni 0.08 -4.98 -6.92; Ni -2.60 -2.47 -7.78; Ni 0.09 6.87 -5.19; Ni 2.78 -2.47 -7.78; Ni -0.17 -7.93 3.80; Ni -0.12 -1.09 8.77; Si -3.94 1.84 -7.71; Si 3.95 0.59 7.95; Si 4.11 1.83 -7.74; Si -4.13 0.59 7.97; Ni 2.60 -3.67 7.85; Ni -2.77 -3.67 7.88; Si 1.29 3.17 8.78; Si -1.44 3.18 8.77; Ni -0.08 -6.22 7.11; Si 1.40 -1.52 -9.29; Si -1.26 -1.53 -9.40; Si 1.23 6.54 7.08; Si -1.22 -4.19 -8.79; Si 1.40 -4.19 -8.80; Si -1.22 4.33 -8.80; Si 1.40 4.33 -8.80; Ni -5.30 0.13 -8.40; Si 1.24 -2.81 9.54; Si -1.45 -2.82 9.57; Ni 2.65 1.47 9.63; Ni -2.74 1.47 9.62; Ni -2.62 2.50 -9.48; Ni 2.76 2.50 -9.48; Si -3.99 -1.52 -9.29; Si 1.28 -5.35 8.76; Si -1.43 -5.34 8.77; Si 4.13 -1.53 -9.40; Si 1.26 0.96 -10.26; Si -1.21 0.82 -10.33; Si 1.27 -0.23 10.45; Si -1.39 -0.27 10.66; Ni 0.13 -3.01 -10.45; Si -4.13 0.96 -10.26; Si 4.18 0.82 -10.33; Ni -0.09 4.04 10.42; Si 1.24 5.71 9.55; Si -1.45 5.69 9.57; Si -4.12 -0.23 10.45; Ni -0.08 -4.48 10.41; Si 3.99 -0.27 10.66; Ni -0.12 7.43 8.79; Si -1.30 2.26 11.30; Ni 2.54 -2.01 11.17; Si 1.30 2.36 11.31; Ni -2.85 -2.01 11.17; Ni -1.45 -1.13 -11.60; Si 1.44 -1.15 -11.63; Ni 0.13 5.51 -10.45; Si -2.56 3.28 -11.52; Ni 0.13 0.69 12.26; Ni 3.93 -1.13 -11.60; Si 2.82 3.28 -11.52; Si -3.95 -1.15 -11.63; Si 1.21 -3.66 12.17; Si -1.29 -3.39 12.25; Si 1.30 -6.15 11.31; Si -1.30 -6.25 11.30; Si 1.21 4.86 12.17; Si -1.29 5.12 12.25; Ni 0.13 -7.82 12.26"}, "run_times": ["relaxations with the learned potential PET-MAD, which propose the guest's sites, 3 runs (96 to 168 atoms): 69 to 294 s each on 16 vCPUs (AMD EPYC, Intel Xeon).", "r²SCAN relaxation, 10 runs (96 to 168 atoms): 52 to 577 s each on 8 vCPUs (AMD EPYC, Intel Xeon).", "r²SCAN single point, with a search for lower electronic states, in the DFT code, 2 runs (96 atoms): 416 to 507 s each on 8 vCPUs (AMD EPYC, Intel Xeon).", "PBEsol stresses of the perfect crystal, for its lattice, in the DFT code (3 atoms): 6 s on 16 vCPUs (AMD EPYC).", "PBEsol single point, with a search for lower electronic states, in the DFT code, 2 runs (96 atoms): 155 to 437 s each on 8 vCPUs (AMD EPYC, Intel Xeon).", "RPBE stresses of the perfect crystal, for its lattice, in the DFT code (3 atoms): 6 s on 16 vCPUs (AMD EPYC).", "RPBE single point, with a search for lower electronic states, in the DFT code, 2 runs (96 atoms): 210 to 471 s each on 8 vCPUs (AMD EPYC, Intel Xeon).", "r²SCAN single point, with a search for lower electronic states, in the DFT code, 3 runs (168 atoms): 38 to 57 s each on one H100.", "r²SCAN single point, with a search for lower electronic states, in the DFT code, 6 runs (168 atoms): 560 to 1,066 s each on 16 vCPUs (AMD EPYC, Intel Xeon).", "PBEsol single point, with a search for lower electronic states, in the DFT code (168 atoms): 339 s on 16 vCPUs (Intel Xeon 6975P-C).", "PBEsol single point, with a search for lower electronic states, in the DFT code, 2 runs (168 atoms): 21 to 25 s each on one H200.", "RPBE single point, with a search for lower electronic states, in the DFT code, 3 runs (168 atoms): 20 to 26 s each on one H100.", "RPBE single point, with a search for lower electronic states, in the DFT code, 2 runs (168 atoms): 23 s each on one H200.", "r²SCAN relaxation (168 atoms): 20 s on one H200.", "r²SCAN relaxation, 10 runs (168 atoms): 12 to 23 s each on one H100.", "r²SCAN single point, with a search for lower electronic states, in the DFT code (168 atoms): 51 s on one H200.", "PBEsol single point, with a search for lower electronic states, in the DFT code, 2 runs (168 atoms): 24 to 25 s each on one H100."]}